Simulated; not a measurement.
{"formula": "AlI3", "space_group": "P2_1/c", "property": "relaxed structure and ground state", "method": {"name": "revPBE+D3", "program": "dft", "in_general": "The crystal is relaxed with density functional theory in a plane-wave PAW code, using revPBE+D3, with spin. That is revPBE, a GGA functional, with the D3(BJ) correction for dispersion forces. DFT starts from a learned potential's guess (PET-MAD or PET-OMat) where that lies near the starting structure, and from the starting structure too where the guess goes far. A few collinear magnetic orders are tried wherever a moment survives, and the relaxation keeps the starting symmetry unless such an order lowers it. All this is at 0 K, for perfectly ordered crystals, without zero-point energy, spin–orbit coupling or a Hubbard U.", "caveats": ["Spin–orbit coupling, which is left out, may narrow this gap. In our tests on 207 iodides, pooled over methods from PBE and r²SCAN to hybrids and G₀W₀, it took 0.2 eV off the gap in the median, and up to 0.5."]}, "values": {"volume_Å3_per_atom": 39.17, "density_g_per_cm3": 4.32, "formation_energy_eV_per_atom": -0.58, "band_gap_eV": 2.97, "least_direct_gap_eV": 2.99, "magnetic_order": "none"}, "structure": {"cell": {"a": 9.463, "b": 5.921, "c": 11.759, "beta": 107.95}, "sites": [["Al", "4e", 0.1958, 0.0005, 0.0486], ["I", "4e", 0.0002, 0.7372, 0.3791], ["I", "4e", 0.3314, 0.2418, 0.4509], ["I", "4e", 0.3323, 0.7572, 0.7132]], "relaxed_in": "revPBE+D3", "starting_structure": "a measured one from the Crystallography Open Database", "before_relaxation": {"space_group": "P2_1/c", "cell": {"a": 9.591, "b": 6.069, "c": 11.902, "beta": 108.05}, "sites": [["Al", "4e", 0.1947, 0.0019, 0.0485], ["I", "4e", 0.0008, 0.7312, 0.3833], ["I", "4e", 0.3274, 0.2495, 0.4538], ["I", "4e", 0.3295, 0.7448, 0.7094]]}}, "measured": ["Measured at an unlisted temperature: a = 9.591 Å, b = 6.069 Å, c = 11.902 Å and β = 108.05° (Zeitschrift für Kristallographie 219, 88, 2004; COD 8104000). The relaxed volume is 4.8% smaller. In the measured cell, the relaxed fractional coordinates put every atom within 0.09 Å of its measured place."], "notes_on_the_results": {"notes": ["Relaxed AlI₃: space group P2_1/c, 16 atoms in the primitive cell, 39.17 Å³ per atom, 4.32 g/cm³", "Neighbours: Al has 4 I (2 at 2.49, 1 at 2.66 and 1 at 2.67 Å) [AlI₄ tetrahedron, angles 97 to 121°]. I1 has 2 Al at 2.66 and 2.67 Å (83° apart). I2 has 1 Al at 2.49 Å. I3 has 1 Al at 2.49 Å. The shortest Al–Al distance is 3.53 Å.", "The strongest bonds, judged by their lengths, form separate Al₂I₆ groups, and the shortest contact between those is I–I at 4.07 Å.", "Formation energy: −0.580 eV per atom, from fcc Al (space group Fm-3m) and solid I₂ (space group Cmce).", "Magnetism: no moments survive from a start with parallel spins.", "Band gap (revPBE+D3): 2.97 eV, indirect, from a point near k = (0.34, 0.36, 0.3) to Γ. The least direct gap is 2.99 eV, at Γ. Spin–orbit coupling, which is left out, may narrow this gap. In our tests on 207 iodides, pooled over methods from PBE and r²SCAN to hybrids and G₀W₀, it took 0.2 eV off the gap in the median, and up to 0.5. Here k is in the reciprocal axes of the conventional cell."]}, "run_times": {"this_calculation": ["revPBE+D3 single point (16 atoms, 18 k-points, spin-polarised): 18 s on 4 vCPUs (AMD EPYC).", "revPBE+D3 relaxation (16 atoms, 18 k-points, 7 steps): 24 s on 4 vCPUs (AMD EPYC).", "revPBE+D3 relaxation (16 atoms, 72 k-points, 2 steps): 9 s on 16 vCPUs (AMD EPYC).", "revPBE+D3 single point with band energies (16 atoms, 18 k-points, bands at 56 k-points): 11 s on 16 vCPUs (AMD EPYC).", "revPBE+D3 single point with band energies, 2 runs (16 atoms, 18 k-points): 15 s (bands at 15 k-points) and 21 s (bands at 31 k-points) on 4 vCPUs (AMD EPYC).", "s-dftd3, D3 dispersion energies at several volumes (16 atoms): 1 s on 4 vCPUs (AMD EPYC).", "Together these used 11 vCPU-minutes."]}}